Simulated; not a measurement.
{"formula": "CdS", "space_group": "P6_3mc", "property": "an insulator's optical gap, which is its quasiparticle gap less the exciton's binding", "method": {"name": "G₀W₀ with the Wannier–Mott model, starting from the crystal as relaxed in r²SCAN+rVV10", "program": "dft", "as_run": ["Optical gap by G₀W₀, with the Wannier–Mott model in place of the Bethe–Salpeter equation, in the DFT code, from r²SCAN's states on its structure from r²SCAN+rVV10. Spin–orbit coupling, phonons and the ions' screening are left out."], "by_quantity": ["optical gap: G₀W₀ and the Wannier–Mott model, for the lowest exciton, which may be dark or indirect; with the binding by the Wannier–Mott model"], "in_general": "The lowest singlet exciton's binding energy is taken off G₀W₀'s gap from r²SCAN, which copper can make 1 eV too low. Spin–orbit coupling, phonons and the ions' screening are left out. The result missed 45 measured optical gaps above 3 eV by 0.4 eV on average, against HSE06's 0.8. It was 0.3 eV too high in d⁰ and f⁰ oxides under 5 eV, probably partly because our basis is incomplete, and averaged 0.3 too low above 5 eV. The DFT code calculates the quasiparticle levels and solves the equation. Our own scripts extrapolate both in k-points and basis, subtract the binding from the gap, and use the Wannier–Mott formula for an exciton that is too wide.", "caveats": ["No parameter was fitted to measurement, but r²SCAN is G₀W₀'s usual start here because it came nearest to measured gaps in tests, which may have included this crystal."]}, "notes": ["Optical gap by G₀W₀, with the Wannier–Mott model in place of the Bethe–Salpeter equation, in the DFT code, from r²SCAN's states on its structure from r²SCAN+rVV10. Spin–orbit coupling, phonons and the ions' screening are left out."], "values": {"optical_gap_by_G₀W₀_and_the_Wannier–Mott_model_in_eV": "2.43 (with the binding by the Wannier–Mott model)", "energy_of_the_lowest_direct_exciton_by_G₀W₀_and_the_Wannier–Mott_model_in_eV": 2.43, "excess_of_the_least_direct_gap_over_the_band_gap_by_G₀W₀_before_the_exciton_in_eV": 0, "binding_energy_of_the_exciton_that_the_optical_gap_counts_in_eV": "0.05 (by the Wannier–Mott model)", "band_gap_by_G₀W₀_before_the_exciton_in_eV": 2.48, "is_found_to_have_a_dark_or_weak_lowest_exciton_with_no_bright_line_within_0.4_eV_(counted_as_no_if_its_brightness_isn't_calculated)": false}, "structure": {"cell": {"a": 4.146, "c": 6.731}, "sites": [["Cd", "2b", "1/3", "2/3", 0], ["S", "2b", "1/3", "2/3", 0.3773]], "relaxed_in": "r²SCAN+rVV10", "starting_structure": "a measured one from the Crystallography Open Database"}, "notes_on_the_results": {"notes": ["Band gap by G₀W₀: 2.48 eV, direct, at Γ.", "The bands' curvature at r²SCAN's least direct gap suggests an exciton with a radius of 24 Å, too wide for the equation's k-meshes, so the equation wasn't tried. The Wannier–Mott model stands in, with r²SCAN's masses and an electronic permittivity of 5.39 by perturbation theory. It gives a binding energy of 0.05 eV. The exciton's brightness isn't calculated.", "Optical gap: 2.43 eV, with a numerical error of about 0.07 eV."], "on_the_method": {"caveats": ["The bands' curvature at r²SCAN's least direct gap suggests an exciton with a radius of 24 Å, too wide for the equation's k-meshes, so the equation wasn't tried. The Wannier–Mott model stands in, with r²SCAN's masses and an electronic permittivity of 5.39 by perturbation theory. It gives a binding energy of 0.05 eV."], "uncertainty_of_the_calculation": {"optical gap": "0.07 eV"}}}, "run_times": {"this_calculation": ["G₀W₀@r²SCAN quasiparticle energies with their ground state, 6 runs (4 atoms): from 7 s (2×2×2 k-mesh, 253 bands, 100 eV screening cutoff) to 10 min (2×2×2 k-mesh, 1,846 bands, 400 eV screening cutoff) on 4 vCPUs (Intel Xeon), summing to 17 min.", "r²SCAN+rVV10 single point with band energies (4 atoms, 144 k-points, bands at 23 k-points): 4 s on 4 vCPUs (Intel Xeon).", "r²SCAN single point, 2 runs (4 atoms): 2 s (144 k-points) and 5 s (486 k-points) on 4 vCPUs (Intel Xeon).", "r²SCAN single point with band energies, 3 runs (4 atoms): from 3 s (144 k-points, bands at 3 k-points) to 7 s (486 k-points, bands at 53 k-points) on 4 vCPUs (Intel Xeon), summing to 17 s.", "r²SCAN DFPT permittivity and Born charges with their ground state (4 atoms, 320 k-points, 384-point k-mesh for the field's response in a reduced basis, 2,560-point k-mesh for the sum of the electric susceptibility): 92 s on 4 vCPUs (Intel Xeon).", "Together these used 76 vCPU-minutes."]}}